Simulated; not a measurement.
{"formula": "HgAl2S4", "space_group": "Fd-3m", "property": "Bader charges", "method": {"name": "r²SCAN, with Bader's analysis of the density", "program": "our DFT code", "known_error": "In our tests on over 100 crystals, our DFT code's and VASP's mean charges of an element differed by 0.01 e in the median, and by about 0.3 e at most, in perchlorates, where our DFT code's match a calculation with all the electrons."}, "notes": ["A Bader charge is not an oxidation state: in a salt it's usually smaller, and in an alloy it also counts how the atoms share the space.", "Our own script averages the atoms' charges, and gives any maximum of the density on a bond between two like atoms of a non-metal or metalloid to those atoms.", "The values leave out spin–orbit coupling.", "The remaining notes are on the crystal's structure and ground state.", "A real form can lie above another if it is made at high pressure or temperature. DFT can also misrank two forms, as r²SCAN puts rutile above anatase, and hcp Co above bcc.", "The gap in r²SCAN is typically 20 to 30% too narrow, by our tests."], "caution": "The crystal's structure or ground state is in some doubt; see the notes after the results.", "structure": {"origin_choice": 2, "cell": {"a": 10.318}, "sites": [["Hg", "8a", 0.125, 0.125, 0.125], ["Al", "16d", 0.5, 0.5, 0.5], ["S", "32e", 0.265, 0.265, 0.265]], "relaxed_in": "r²SCAN", "starting_structure": "a calculated one from the Materials Project"}, "values": {"mean_charges_e": {"Hg": 0.61, "Al": 2.36, "S": -1.33}, "mean_basin_volumes_Å3": {"Hg": 23.8, "Al": 4.8, "S": 26.0}}, "ground_state": {"method": "r²SCAN", "program": "our DFT code", "energy_above_hull_meV_per_atom": 19, "magnetic_order": "none"}, "notes_on_the_results": {"notes": ["The remaining notes are on the crystal's structure and ground state.", "The crystal lies 19 meV per atom above another structure of this formula, a measured one (COD 1537365) in space group I-4."]}, "run_times": {"this_property": ["Our DFT code, r²SCAN single point with Bader charges (14 atoms, 5×5×5 k-mesh): 17 s on 4 vCPUs (AMD EPYC)."]}}